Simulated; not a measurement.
{"formula": "CaIn2P2", "space_group": "P6_3/mmc", "property": "point defect", "of": {"defect": "C on P's site"}, "method": {"name": "r²SCAN supercell at one k-point, searched from several starting structures in PBEsol, corrected for its size, and set against HSE06's band edges", "program": "VASP 6.6.1, with our DFT code for the band edges and the permittivity, and pydefect 0.10.1 for the correction", "known_error": "Twenty-four acceptors' levels were 0.26 eV from measured ones on average, and mostly too deep; formation energies were 0.5 eV off for Schottky and Frenkel pairs, nearly all in halides, and a like calculation of neutral oxygen vacancies was 0.8 eV off."}, "notes": ["Charges from +1 to −1 were calculated, in a supercell of 70 atoms whose images lie 10.7 Å apart. There, at one mean-value k-point, away from Γ, VASP relaxed ten defect structures with PBEsol, and then, with r²SCAN, the best at each charge that the defect held. A relaxation stops, often at its first step in the second functional, once it is predicted to gain under 4 meV more in the first or 8 meV in the second, and that gain is counted. One that runs out of steps may have up to 50 meV left. The size correction (after Kumagai and Oba) uses a static permittivity of 15.9 to 19.5 by axis.", "Only the nearest neighbours are listed, so longer bonds may be left out."], "caution": "Some of these results are doubtful; see the notes after them.", "structure": {"cell": {"a": 4.048, "c": 17.479}, "sites": [["Ca", "2a", 0, 0, 0], ["In", "4f", "1/3", "2/3", 0.1701], ["P", "4f", "1/3", "2/3", 0.6027]], "relaxed_in": "r²SCAN", "starting_structure": "a measured one from the Crystallography Open Database"}, "values": {"host_band_gap_eV": 1.12, "stable_charges": [0, -1], "transition_levels": [{"charges": "0/-1", "above_valence_band_eV": 0.01, "below_conduction_band_eV": 1.11, "kind": "shallow acceptor"}], "formation_energy_with_fermi_level_at_valence_band_top_eV": {"0": 2.14, "-1": 2.15}, "formation_energy_with_fermi_level_in_mid_gap_eV": 1.59, "growth_for_these_energies": {"favours_the_defect": "most", "chemical_potentials_from_elements_at_0_K_eV": {"C": 0.0, "P": -1.06}, "in_equilibrium_with": ["elemental C", "solid CaIn₂ from the Materials Project"]}}, "ground_state": {"method": "r²SCAN", "program": "our DFT code", "energy_above_hull_meV_per_atom": 0, "magnetic_order": "none"}, "notes_on_the_results": {"notes": ["Aligned by the mean electrostatic potential, HSE06's valence-band top lies 0.17 eV below r²SCAN's, and its conduction-band bottom 0.10 eV above r²SCAN's, whose gap is 0.84 eV with the supercell's settings. Unless it is said below, a deep level stays put while those edges move, so its depth changes by that edge's shift.", "The level (0/−1) is shallow: no deeper state of its hole was found by a search that began in PBEsol, and a hydrogen-like model with a calculated band mass of 0.22 free-electron masses binds it by roughly 0.01 eV.", "At a charge of −1, it has 3 In at 2.33 Å and 3 Ca at 2.66 Å, where P had 3 In at 2.62 Å and 3 Ca at 2.95 Å.", "With the Fermi level at the valence-band top, the formation energy is 4.96 eV at a charge of +1. By these runs that charge is never stable, and in a larger cell the defect may not keep it.", "The remaining notes are on the crystal's structure and ground state.", "At its size, the gap in r²SCAN is typically 20 to 40% too narrow, by our tests, and can be under half the real one."]}, "run_times": {"this_property": ["Our DFT code, r²SCAN single point (10 atoms, 72 k-points): 11 s on 4 vCPUs (Intel Xeon Platinum 8488C).", "Our DFT code, HSE06 single point with band energies (10 atoms, 98 k-points, bands at 3 k-points): 84 s on 16 vCPUs (AMD EPYC).", "Our DFT code, r²SCAN single point with band energies (10 atoms, 98 k-points, bands at 4 k-points): 9 s on 4 vCPUs (AMD EPYC).", "Our DFT code, r²SCAN DFPT Γ-point phonons, permittivity and Born charges with their ground state (10 atoms, 128 k-points, further k-points of its own for the field's response): 95 s on 16 vCPUs (Intel Xeon).", "pydefect, finite-size charge corrections, 9 runs: 2 s each on 4 vCPUs, summing to 18 s.", "Its runs, timed or not, include those on the perfect crystal, and any on an element, but not those behind its hull of competing phases."]}}